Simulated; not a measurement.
{"formula": "KSi2P3", "space_group": "C2/c", "property": "point defect", "of": {"defect": "Ge on P's site", "site": ["P", "8f", 0.1345, 0.1942, 0.3151]}, "method": {"name": "HSE06 supercell at one k-point, with the atoms held where r²SCAN left them after a search in PBEsol, and corrected for its size", "program": "VASP 6.6.1, with our DFT code for the band gap and the permittivities, and pydefect 0.10.1 for the correction", "known_error": "Only two deep acceptors' levels were checked, which were 0.06 and 0.13 eV deeper than measured."}, "notes": ["Charges from +1 to −1 were calculated, in a supercell of 96 atoms whose images lie 10.2 Å apart. There, at one mean-value k-point, away from Γ, VASP relaxed ten defect structures with PBEsol, and then, with r²SCAN, the best at each charge that the defect held. A relaxation stops, often at its first step in the second functional, once it is predicted to gain under 4 meV more in the first or 8 meV in the second, and that gain is counted. One that runs out of steps may have up to 50 meV left. The size correction (after Kumagai and Oba) uses a static permittivity of 8.9 to 11.3 by axis. Of three sites it is on the one that is lowest at a charge of −1, by 0.04 and 0.39 eV in PBEsol. Its other charges were started only there, and on another site its levels may differ. Of the six sites that P has, only three were calculated.", "Only the nearest neighbours are listed, so longer bonds may be left out.", "The remaining notes are on the crystal's structure and ground state.", "The gap in r²SCAN is typically 20 to 30% too narrow, by our tests."], "structure": {"cell": {"a": 10.17, "b": 10.169, "c": 21.15, "beta": 96.91}, "sites": [["K", "8f", 0.0791, 0.1877, 0.0678], ["K", "8f", 0.1703, 0.4371, 0.432], ["Si", "4e", 0, 0.0605, 0.25], ["Si", "4e", 0, 0.5643, 0.25], ["Si", "8f", 0.0311, 0.1876, 0.874], ["Si", "8f", 0.2191, 0.4376, 0.6265], ["Si", "8f", 0.2481, 0.1876, 0.75], ["P", "8f", 0.0786, 0.3129, 0.5637], ["P", "8f", 0.1019, 0.4306, 0.185], ["P", "8f", 0.1155, 0.0554, 0.6838], ["P", "8f", 0.1345, 0.1942, 0.3151], ["P", "8f", 0.1487, 0.3197, 0.8162], ["P", "8f", 0.1719, 0.0624, 0.9364]], "relaxed_in": "r²SCAN", "starting_structure": "a measured one from the Crystallography Open Database"}, "values": {"host_band_gap_eV": 1.68, "stable_charges": [1, 0, -1], "transition_levels": [{"charges": "+1/0", "above_valence_band_eV": 0.36, "below_conduction_band_eV": 1.33}, {"charges": "0/-1", "above_valence_band_eV": 0.93, "below_conduction_band_eV": 0.75}]}, "ground_state": {"method": "r²SCAN", "program": "our DFT code", "energy_above_hull_meV_per_atom": 0, "magnetic_order": "none"}, "notes_on_the_results": {"notes": ["VASP then ran HSE06 on three of the defect's structures and on the perfect cell, with the atoms held. Those are the states that were stable in r²SCAN or might become so, and the hybrid hasn't tested any other charge. The valence-band top is the perfect cell's highest level, moved by r²SCAN's step from its k-point to the true top, and the gap of 1.7 eV is HSE06's by our DFT code.", "As the Fermi level rises through the gap, the defect's charge goes from +1 to 0, then −1. (+1/0) lies 0.36 eV above the valence-band top and 1.33 eV below the conduction-band bottom. (0/−1) lies 0.93 eV above the valence-band top and 0.75 eV below the conduction-band bottom.", "Counting from the valence-band top, the study from r²SCAN's energies, in the same gap, has (+1/0) at 0.39 eV; (0/−1) at 0.98 eV.", "At a charge of −1, it has 3 Si at 2.37 Å and 2 K at 3.32 Å, where P had 3 Si at 2.27 Å and 2 K at 3.48 Å. At a charge of 0, with one unpaired electron and 54% of the atoms' spin on one Ge, it has 3 Si at 2.37 to 2.39 Å, where P had 3 Si at 2.27 Å. At a charge of +1, it has 3 Si at 2.38 to 2.52 Å and 1 P at 2.83 Å, where P had 3 Si at 2.27 Å, and lies 0.3 Å off the site."]}, "run_times": {"this_property": ["Our DFT code, r²SCAN single point (48 atoms, 15 k-points): 9 s on 16 vCPUs (AMD EPYC).", "Our DFT code, HSE06 single point with band energies (48 atoms, 9 k-points, bands at 1 k-point): 3.2 min on 32 vCPUs (Intel Xeon).", "Our DFT code, r²SCAN single point with band energies (48 atoms, 18 k-points, bands at 4 k-points): 28 s on 4 vCPUs (Intel Xeon 6975P-C).", "Our DFT code, r²SCAN DFPT Γ-point phonons, permittivity and Born charges with their ground state (48 atoms, 24 k-points, further k-points of its own for the field's response): 5.1 min on 16 vCPUs (AMD EPYC).", "pydefect, finite-size charge corrections, 11 runs: 2 s each on 4 vCPUs, summing to 22 s.", "Its runs, timed or not, include those on the perfect crystal, and the semilocal search for the defect's structures."]}}